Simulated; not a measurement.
{"formula": "BaLaInO4", "space_group": "P2_1/c", "property": "electronic permittivity and Born charges", "method": {"name": "HSE06 perturbation theory, with the ions held, on the structure from r²SCAN", "program": "dft", "known_error": "In our tests of HSE06 on 19 crystals without moments, the electronic permittivity was typically 2% from the measured one, and at worst 35% too low."}, "notes": ["The indices and the reflectance, at normal incidence, hold well below the gap and above the vibrations, and the polarisability is by Clausius and Mossotti's relation. A single permittivity is a mean over directions, and the single index and the reflectance follow from the mean electronic permittivity. The principal indices are listed lowest first, and the birefringence is their spread.", "Tensors have x along a and y in the plane of a and b, and a Born tensor is that of the atom at its site's listed position, with a row for each direction of the field. An element's sites are numbered in the structure's order.", "The structure's stability wasn't tested in HSE06.", "The remaining notes are on the crystal's structure and ground state.", "The gap in r²SCAN is typically 20 to 30% too narrow, by our tests."], "caution": "The crystal's structure or ground state is in some doubt; see the notes after the results.", "values": {"electronic_permittivity": 3.99, "refractive_index": 2.0, "principal_refractive_indices": [1.988, 1.998, 2.004], "birefringence": 0.016, "reflectance_below_the_gap": 0.111, "electronic_polarisability_Å3_per_formula_unit": 13.6, "electronic_permittivity_tensor": [[4.01, 0, 0.01], [0, 3.99, 0], [0.01, 0, 3.96]], "born_charges_e": [{"site": "Ba", "mean": 2.73, "tensor": [[2.58, 0.1, -0.09], [0.11, 2.94, 0], [-0.08, -0.01, 2.68]]}, {"site": "La", "mean": 3.87, "tensor": [[3.98, -0.03, 0.08], [0, 3.95, 0], [0.07, 0.01, 3.68]]}, {"site": "In", "mean": 3.42, "tensor": [[3.61, -0.1, 0.08], [0.04, 3.22, -0.11], [0.07, 0.02, 3.42]]}, {"site": "O1", "mean": -2.42, "tensor": [[-2.38, 0.47, -0.06], [0.38, -2.67, 0.08], [-0.07, 0.11, -2.22]]}, {"site": "O2", "mean": -2.47, "tensor": [[-2.68, -0.16, 0.05], [-0.13, -1.94, -0.04], [0.07, -0.04, -2.77]]}, {"site": "O3", "mean": -2.53, "tensor": [[-2.65, -0.56, -0.13], [-0.66, -2.69, 0.02], [-0.13, 0.06, -2.26]]}, {"site": "O4", "mean": -2.6, "tensor": [[-2.44, 0.53, 0.07], [0.67, -2.81, 0.27], [0.06, 0.3, -2.54]]}]}, "structure": {"cell": {"a": 9.178, "b": 6.134, "c": 8.33, "beta": 103.15}, "sites": [["Ba", "4e", 0.1443, 0.2494, 0.0277], ["La", "4e", 0.4506, 0.7482, 0.6094], ["In", "4e", 0.1657, 0.7463, 0.2931], ["O", "4e", 0.0116, 0.0122, 0.226], ["O", "4e", 0.1756, 0.6947, 0.0456], ["O", "4e", 0.3518, 0.0001, 0.8676], ["O", "4e", 0.3773, 0.5374, 0.8302]], "relaxed_in": "r²SCAN", "starting_structure": "a guess, made by putting other elements into another crystal's structure, and relaxing or resizing it with learned potentials"}, "ground_state": {"method": "r²SCAN", "program": "dft", "energy_above_hull_meV_per_atom": 0, "magnetic_order": "none"}, "notes_on_the_results": {"notes": ["The remaining notes are on the crystal's structure and ground state.", "Learned potentials relaxed some other structures of this formula and put them higher, and DFT didn't calculate them, so one may still be lower."]}, "run_times": {"this_property": ["HSE06 single point (28 atoms, 8 k-points): 24 s on 16 vCPUs (AMD EPYC).", "HSE06 DFPT permittivity and Born charges with their ground state (28 atoms, 8 k-points, further k-points of its own for the field's response): 95 s on 16 vCPUs (AMD EPYC).", "Together these used 32 vCPU-minutes."]}}